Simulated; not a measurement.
{"formula": "Y4GeO8", "space_group": "Pnma", "property": "relaxed structure and formation energy", "method": {"name": "r²SCAN", "program": "dft", "known_error": "On oxides and halides in our tests, it missed measured formation enthalpies by 0.07 eV per atom and volumes by 1% on average. Its competing phases and elements may have used any of our builds. Put on one zero, their energies agreed within 0.13 meV per atom in nine of ten, but about one magnetic run in fifty ended in another state."}, "notes": ["The hull is built from a list of measured and predicted phases of these elements, in the same method. Most of those were relaxed by a learned potential and then loosely by DFT, which in a few left the potential's cell as it was.", "In our tests the cohesive energies of 22 transition metals missed by 0.4 eV per atom on average, and a compound carries its elements' errors in proportion.", "A label such as Y1 counts that element's sites, in the structure's order.", "The formation energy is relative to hcp Y (ferromagnetic in r²SCAN, unlike the real metal; the moments lower that metal by about 40 meV per Y atom), diamond Ge and O₂ molecules.", "Our list of phases has no other structure of this formula, so none was compared.", "The gap in r²SCAN is typically 20 to 30% too narrow, by our tests."], "values": {"formation_energy_eV_per_atom": -3.446, "energy_above_hull_meV_per_atom": 0, "cohesive_energy_eV_per_atom": 6.76, "band_gap_eV": 4.0, "gap_is_direct": true, "least_direct_gap_eV": 4.0, "density_g_per_cm3": 5.26, "volume_Å3_per_atom": 13.51, "magnetic_order": "none", "dimensions_of_bonding": 3, "is_polar": false, "nearest_neighbours_Å": {"Ge–O": 1.76, "Y–O": 2.18}, "neighbours": {"Y1": "7 O at 2.28 to 2.34 Å", "Y2": "7 O at 2.18 to 2.52 Å", "Y3": "7 O (6 at 2.20 to 2.49 and 1 at 2.99 Å) [1 more O at 3.35 Å]", "Ge": "4 O (2 at 1.76 and 2 at 1.77 Å) [GeO₄ tetrahedron, angles 101 to 117°]", "O1 and O2": "4 Y at 2.18 to 2.30 Å", "O3 and O4": "1 Ge at 1.77 Å and 3 Y at 2.33 to 2.49 Å", "O5": "4 Y at 2.20 to 2.34 Å", "O6": "1 Ge at 1.76 Å and 3 Y (1 at 2.35, 1 at 2.52 and 1 at 2.99 Å)"}, "shortest_distances_of_other_pairs_Å": {"Y–Ge": 3.16, "Y–Y": 3.45}, "lowest_mixture_of_other_formulas": [{"formula": "Y2GeO5", "space_group": "C2/c", "share_of_atoms": 0.615, "formation_energy_eV_per_atom": -3.176, "structure_is_from": "the Materials Project"}, {"formula": "Y2O3", "space_group": "Ia-3", "share_of_atoms": 0.385, "formation_energy_eV_per_atom": -3.871, "structure_is_from": "the Materials Project"}], "energy_above_that_mixture_meV_per_atom": -2}, "measured": ["Measured on Y4GeO8 (phase not stated): density 5.1 g/cm³."], "structure": {"cell": {"a": 18.201, "b": 7.098, "c": 5.438}, "sites": [["Y", "4c", 0.0202, 0.25, 0.0251], ["Y", "4c", 0.2157, 0.25, 0.0289], ["Y", "8d", 0.0975, 0.0067, 0.531], ["Ge", "4c", 0.3205, 0.25, 0.491], ["O", "4c", 0.1215, 0.25, 0.2767], ["O", "4c", 0.1214, 0.25, 0.7764], ["O", "4c", 0.3356, 0.25, 0.8132], ["O", "4c", 0.4016, 0.25, 0.3114], ["O", "8d", 0.0095, 0.5258, 0.2575], ["O", "8d", 0.2261, 0.5557, 0.8645]], "relaxed_in": "r²SCAN", "before_relaxation": {"source": "a guess, made by putting other elements into another crystal's structure, and relaxing or resizing it with learned potentials", "space_group": "Pnma", "cell": {"a": 17.635, "b": 7.138, "c": 5.52}, "sites": [["Y", "4c", 0.0174, 0.25, 0.0227], ["Y", "4c", 0.2163, 0.25, 0.045], ["Y", "8d", 0.0999, 0.009, 0.5295], ["Ge", "4c", 0.3142, 0.25, 0.5112], ["O", "4c", 0.118, 0.25, 0.2784], ["O", "4c", 0.1251, 0.25, 0.7796], ["O", "4c", 0.3373, 0.25, 0.8236], ["O", "4c", 0.3938, 0.25, 0.3129], ["O", "8d", 0.0082, 0.5246, 0.2572], ["O", "8d", 0.2378, 0.5565, 0.9061]]}}, "notes_on_the_results": {"notes": ["DFT reaches this structure both by itself and after a learned potential has taken the relaxation's first steps. No distortion of lower symmetry was looked for, except any that an order of spins or orbitals brings, so the crystal may be unstable against one.", "Through its 7 O, Y1 shares edges with 9 Y, and corners with 2 Y and 1 Ge. Through its 7 O, Y2 shares edges with 5 Y and 1 Ge, and corners with 6 Y and 3 Ge. Through its 7 O, Y3 shares edges with 8 Y and 1 Ge, and corners with 2 Y and 1 Ge. Through its 4 O, Ge shares edges with 3 Y, and corners with 6 Y.", "The relaxed crystal is itself among the listed phases, one built by analogy with a form of La₄GeO₈.", "No moments survive from a start with parallel spins.", "The band gap is direct, at Γ. The valence bands are as high at a point near k = (0, 0.2, 0), to within 0.01 eV. Here k is in the reciprocal axes of the conventional cell."]}, "run_times": {"relaxation_and_ground_state": ["The learned potential PET-MAD, first guess at the structure, which DFT may not use (52 atoms): 19 s on 4 vCPUs (AMD EPYC).", "r²SCAN single point, 3 runs (52 atoms): from 28 s (60 k-points) to 30 s (16 k-points, spin-polarised) on 16 vCPUs (AMD EPYC), summing to 87 s.", "r²SCAN relaxation, 2 runs (52 atoms, 6 steps): 28 s (12 k-points) and 29 s (16 k-points) on 16 vCPUs (AMD EPYC).", "r²SCAN single point with band energies, 2 runs (52 atoms, 16 k-points): 22 s (bands at 12 k-points) and 32 s (bands at 34 k-points) on 16 vCPUs (AMD EPYC).", "Together these used 54 vCPU-minutes."]}}